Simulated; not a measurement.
{"formula": "Ga4AsP3", "space_group": "P-43m", "property": "refractive index and optical absorption", "method": {"name": "r²SCAN by independent particles, moved to HSE06's gap, without excitons, local fields, phonons or spin–orbit coupling", "program": "dft", "known_error": "In our tests on 54 crystals with direct gaps over 1.2 eV, it missed the refractive index measured below the gap by 3% on average, while Abbe numbers were about a quarter too high, and absorption near the edge was often only half the measured."}, "notes": ["The onsets share the error of HSE06's gap. In our tests on 150 semiconductors to which it gave 1 to 4 eV, HSE06 missed the measured gap by 0.3 eV on average, and was up to about 1 eV too narrow in ionic ones.", "The remaining notes are on the crystal's structure and ground state.", "The gap in r²SCAN is typically 20 to 30% too narrow, by our tests."], "caution": "Some of these results are doubtful; see the notes after them.", "values": {"refractive_index_at_long_wavelengths": 3.05, "electronic_permittivity": 9.3, "refractive_index_at_589_nm": 3.39, "abbe_number": null, "onset_of_direct_absorption_at_1_per_μm_eV": 2.42, "onset_above_band_gap_eV": 0.48, "onset_of_direct_absorption_at_10_per_μm_eV": 3.18, "direct_absorption_at_589_nm_per_μm": 0.1, "efficiency_of_an_ideal_solar_cell_0.5_μm_thick_by_direct_absorption_percent": 11.7}, "structure": {"cell": {"a": 5.505}, "sites": [["Ga", "4e", 0.2542, 0.2542, 0.2542], ["As", "1a", 0, 0, 0], ["P", "3c", 0, 0.5, 0.5]], "relaxed_in": "r²SCAN", "starting_structure": "an ordered model of a disordered alloy, made by putting other elements into a structure from the Materials Project or the Crystallography Open Database and relaxing it with the learned potential PET-OMat"}, "ground_state": {"method": "r²SCAN", "program": "dft", "energy_above_hull_meV_per_atom": 6, "magnetic_order": "none"}, "notes_on_the_results": {"notes": ["Every transition is moved up by 0.37 eV, which makes the least direct gap 1.94 eV, as in HSE06. That is also its band gap.", "The transition across r²SCAN's least direct gap, at Γ, is weak: its Kane energy 2|p|²/m is 0.46 eV, as a mean over polarisations. That is summed over the 3 transitions within about 0.03 eV of the lowest. The first transition at that point whose mean Kane energy is 1 eV or more lies 0.44 eV higher.", "Direct absorption that is under 1 per μm, but can still matter in a thick piece, begins at the least direct gap of 1.94 eV.", "Up to 9 eV, the mean ε₂, smoothed, has a peak of 30 at 5.1 eV.", "Light of 589 nm lies above the direct gap, so the index there is the real part of a complex one, which we haven't tested and which can change fast with the wavelength. The index rises by 0.3421 from 656 to 486 nm, for an Abbe number of 7.0, which doesn't count, since the crystal absorbs at or near those wavelengths.", "Sunlight (AM1.5G) offers 16.0 mA/cm² above the band gap of 1.94 eV, of which a film 500 nm thick on a mirror, with no reflection at its front, absorbs 7.8. With only the radiative loss of a perfect absorber with that gap, a film's efficiency would be 11.7%.", "Spin–orbit coupling, which is left out, narrows the band gap by 0.05 eV, and may move the onsets by as much."]}, "run_times": {"this_property": ["HSE06 single point with band energies (8 atoms, 54 k-points, bands at 1 k-point): 17 s on 16 vCPUs (AMD EPYC).", "r²SCAN single point with independent-particle optics, 2 runs (8 atoms, 5×5×5 k-mesh): 6 s (1 k-point for the optics, 14 empty bands) and 44 s (33 empty bands) on 4 vCPUs (AMD EPYC).", "Together these used 7.9 vCPU-minutes."]}}